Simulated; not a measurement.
{"formula": "Ba3Ge2B6O16", "space_group": "P-1", "property": "elastic stiffness", "method": {"name": "r²SCAN, from the stresses under strains of about 1% with the atoms relaxed, at 0 K", "program": "dft", "known_error": "In our tests of r²SCAN on semiconductors and insulators without moments, the bulk modulus was typically 6% from the measured one (167 crystals), and the shear modulus 4%, mostly too high (57)."}, "notes": ["The constants are the independent ones, in Voigt's notation, with x along a and y in the plane of a and b.", "The first three moduli are a polycrystal's, as Hill's means of Reuss's and Voigt's bounds, and they give the sound speeds and the Debye temperature. The hydrostatic bulk modulus is a single crystal's, in the limit of zero pressure. The minimum conductivity is Cahill's estimate of what vibrations alone would carry in the same solid fully disordered, at high temperature, and isn't the crystal's.", "An elastically stable crystal can still have unstable vibrations.", "The remaining notes are on the crystal's structure and ground state.", "The gap in r²SCAN is typically 20 to 30% too narrow, by our tests."], "values": {"bulk_modulus_GPa": 80.2, "shear_modulus_GPa": 43.5, "young_modulus_GPa": 111, "poisson_ratio": 0.27, "elastically_stable": true, "elastic_constants_GPa": {"C11": 180, "C12": 48.7, "C13": 43.7, "C22": 115, "C23": 43.5, "C33": 168, "C44": 38.4, "C55": 60.7, "C66": 31.7, "C14": -3.9, "C15": 2.7, "C16": -1.1, "C24": 0.1, "C25": 1.6, "C26": 10.2, "C34": 9.0, "C35": -2.3, "C36": -7.5, "C45": -15.2, "C46": 7.2, "C56": 4.3}, "density_g_per_cm3": 4.54, "hydrostatic_bulk_modulus_GPa": 78.7, "bulk_modulus_bounds_GPa": [78.7, 81.7], "shear_modulus_bounds_GPa": [39.0, 48.0], "universal_anisotropy_index": 1.2, "bulk_over_shear_modulus": 1.84, "young_moduli_along_x_y_z_GPa": [154, 90.7, 140], "linear_compressibilities_along_x_y_z_per_TPa": [3.02, 6.14, 3.55], "longitudinal_sound_speed_km_per_s": 5.52, "transverse_sound_speed_km_per_s": 3.1, "mean_sound_speed_km_per_s": 3.44, "debye_temperature_K": 449, "minimum_lattice_thermal_conductivity_W_per_m_K": 1.3}, "structure": {"cell": {"a": 5.107, "b": 7.649, "c": 8.636, "alpha": 77.4, "beta": 77.34, "gamma": 88.23}, "sites": [["Ba", "1a", 0, 0, 0], ["Ba", "2i", 0.1185, 0.5788, 0.7406], ["Ge", "2i", 0.2708, 0.1696, 0.558], ["B", "2i", 0.3093, 0.7559, 0.2948], ["B", "2i", 0.4604, 0.3044, 0.9729], ["B", "2i", 0.4702, 0.0918, 0.2464], ["O", "2i", 0.0178, 0.7178, 0.3717], ["O", "2i", 0.1944, 0.3221, 0.9956], ["O", "2i", 0.2673, 0.1765, 0.3556], ["O", "2i", 0.2899, 0.9555, 0.6783], ["O", "2i", 0.3668, 0.9392, 0.2034], ["O", "2i", 0.3707, 0.6333, 0.1805], ["O", "2i", 0.4129, 0.7749, 0.9027], ["O", "2i", 0.4604, 0.7031, 0.4261]], "relaxed_in": "r²SCAN", "starting_structure": "a measured one from the Crystallography Open Database"}, "ground_state": {"method": "r²SCAN", "program": "dft", "energy_above_hull_meV_per_atom": 0, "magnetic_order": "none"}, "run_times": {"this_property": ["r²SCAN relaxation in a fixed cell for the elastic constants (27 atoms, 60 k-points, 6 steps): 4 s on one H100 GPU.", "r²SCAN relaxation in a fixed cell for the elastic constants, 5 runs (27 atoms, 60 k-points, 6 steps): 36 s to 2.8 min each on 4 vCPUs, summing to 6.0 min.", "r²SCAN relaxation in a fixed cell for the elastic constants, 7 runs (27 atoms, 60 k-points): from 13 s (4 steps) to 54 s (6 steps) on 16 vCPUs, summing to 3.6 min.", "Together these used 82 vCPU-minutes and 4 s of an H100."]}}